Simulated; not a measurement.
{"guest": "Sn", "face": "C54-TiSi₂(131)", "about": "Sn in place of Ti, from the face inwards. That bears on whether it gathers at the face of a growing film of TiSi2, or is buried in it. The face was cut from the crystal with a = 4.81, b = 8.27, c = 8.54 Å, with Si and Ti outermost.", "method": "Plane-wave PAW DFT in VASP 6.6.1, with its usual datasets at 450 eV. rev-vdW-DF2 made the structures, from the proposals of the learned potential PET-MAD. RPBE, BEEF-vdW and r²SCAN+rVV10 are single points on those, with all lengths scaled to each one's own lattice. The face is an ideal one, in a small cell with no other defect, and energies are electronic unless they say otherwise. The slab is Ti20Si40, 9.8 Å thick with its lowest 18 atoms held, in a cell of 0.74 nm² by 23.3 Å. Its k-mesh is 3×2 shifted for structures and 4×4 shifted for energies, which are extrapolated from a Gaussian smearing of 0.2 eV, and have a dipole correction. The slab's runs have no spin, and each state was tested for a magnet from one start in rev-vdW-DF2. Against rev-vdW-DF2's, lengths are +0.7% in RPBE, -0.1% in BEEF-vdW, -0.4% in r²SCAN+rVV10. The guest is counted from solid α-Sn, and the atom that it replaces from solid Ti, which needn't be in equilibrium with this compound.", "search": "One Ti atom was replaced in each of 4 of its planes. At each site, PET-MAD relaxed 32 starts up to 1.5 Å off the site, and DFT the lowest one or two that stayed within 2.4 Å of it and left the other atoms on theirs. Any structure in which whole planes of the film had slid was set aside, even if lower, since these values are for the unfaulted film. The guest may be lower between the atoms, on top of the face, or where a neighbour has filled the site, none of which is sought here, and nor is any barrier.", "known_errors": ["Our check against measurements, mostly quoted ones, had only lone atoms in pure metals, with no halogen and only two on a lattice site. It added the interstitials' zero-point energies. For the deepest H's energy against the enthalpy of solution in the bulk, in 14 cases (H), rev-vdW-DF2 was off by a mean 0.11 eV (24% of their mean size), and by 21% in the changes between them, which met our mark. The first figure is 42% in RPBE, 52% in BEEF-vdW and 23% in r²SCAN+rVV10. For the face's state against the deepest, beside the enthalpy of segregation, in 15 cases (C, S, Si and H), rev-vdW-DF2 was off by a mean 0.29 eV (23% of their mean size), and by 56% in the changes between them, which missed our mark. The first figure is 25% in RPBE, 25% in BEEF-vdW and 30% in r²SCAN+rVV10. Those on a lattice site were off by 0.70 eV (50%) and 0.75 eV (79%), against measurements that we had marked beforehand as weak.", "In random samples, the differences between a case's states and tops moved by a mean 0.01 eV (1% of their mean size) and at most 0.10 eV, in 174 cases, with two more k-points each way in rev-vdW-DF2. Lone atoms' formation energies then moved by a mean 0.01 eV (1% of their mean size) and at most 0.14 eV, in 171 cases. The Bader charges' grid wasn't tested.", "Our DFT code, a second code with its own datasets, differed on the energies between states and tops by a mean 0.02 eV (1% of their mean size) and at most 0.14 eV, in 122 cases, and in r²SCAN+rVV10 by a mean 0.02 eV (1% of their mean size) and at most 0.15 eV, in 122 cases. It didn't repeat the formation energies.", "On lattice sites, a larger slab moved those differences in rev-vdW-DF2 by a mean 0.11 eV (13% of their mean size) and at most 0.53 eV, in 18 cases, and the formation energies by a mean 0.09 eV (5% of their mean size) and at most 0.59 eV, in 20 cases.", "Between the atoms, a larger slab moved those differences in rev-vdW-DF2 by a mean 0.08 eV (4% of their mean size) and at most 0.37 eV, in 9 cases, and the formation energies by a mean 0.05 eV (4% of their mean size) and at most 0.20 eV, in 9 cases.", "With three times the starts, on the same potential, 1 of 119 states and 1 of 15 tops were new or over 0.05 eV lower."], "sites": [{"site_under_the_outermost_atoms_Å": 0.0, "the_guest_lies": "in the site", "formation_energy_eV": {"rev-vdW-DF2": 0.95, "RPBE": 1.06, "BEEF-vdW": 1.07, "r²SCAN+rVV10": 1.2, "range": "0.25 eV, 23% of their mean size", "signs": "agree"}, "energy_over_that_at_4.6_Å_eV": {"rev-vdW-DF2": -3.14, "RPBE": -3.01, "BEEF-vdW": -3.19, "r²SCAN+rVV10": -3.19, "range": "0.18 eV, 6% of their mean size", "signs": "agree"}, "in_rev-vdW-DF2": {"move_off_the_site_Å": 0.42, "height_over_the_clean_face's_outermost_atoms_Å": 0.36, "nearest_neighbours_Å": {"Si": [2.81, 2.82, 2.87, 2.94, 3.06, 3.09, 3.19], "Ti": [3.22]}, "bader_charge_e": 0.26, "largest_move_of_a_film_atom_Å": 0.32, "it_and_its_neighbours_Å": "Sn 0.00 0.00 0.36; Si 0.65 2.50 -0.75; Si -1.53 -2.13 -0.67; Si 2.84 -0.03 -0.03; Si 1.67 -2.27 -0.48; Si -3.04 0.13 0.12; Si 1.51 0.53 -2.29; Si -1.45 0.58 -2.42; Ti -2.00 2.32 -0.61"}}, {"site_under_the_outermost_atoms_Å": 0.6, "the_guest_lies": "beside or over the vacancy, rather than in it", "formation_energy_eV": {"rev-vdW-DF2": 2.33, "RPBE": 2.39, "BEEF-vdW": 2.38, "r²SCAN+rVV10": 2.72, "range": "0.39 eV, 16% of their mean size", "signs": "agree"}, "energy_over_that_at_4.6_Å_eV": {"rev-vdW-DF2": -1.76, "RPBE": -1.68, "BEEF-vdW": -1.88, "r²SCAN+rVV10": -1.67, "range": "0.21 eV, 12% of their mean size", "signs": "agree"}, "in_rev-vdW-DF2": {"move_off_the_site_Å": 2.1, "height_over_the_clean_face's_outermost_atoms_Å": 1.45, "nearest_neighbours_Å": {"Si": [2.82, 2.86, 3.06, 3.08], "Ti": [3.16]}, "bader_charge_e": 0.15, "largest_move_of_a_film_atom_Å": 0.29, "it_and_its_neighbours_Å": "Sn 0.00 0.00 1.45; Si -1.06 -2.03 -0.20; Si 1.01 2.12 -0.18; Si -1.69 2.00 -0.13; Si 2.29 0.06 -0.61; Ti 1.63 -2.30 0.01"}}, {"site_under_the_outermost_atoms_Å": 2.8, "the_guest_lies": "in the site", "formation_energy_eV": {"rev-vdW-DF2": 4.15, "RPBE": 4.17, "BEEF-vdW": 4.41, "r²SCAN+rVV10": 4.52, "range": "0.37 eV, 9% of their mean size", "signs": "agree"}, "energy_over_that_at_4.6_Å_eV": {"rev-vdW-DF2": 0.06, "RPBE": 0.1, "BEEF-vdW": 0.14, "r²SCAN+rVV10": 0.13, "range": "0.08 eV, 74% of their mean size", "signs": "agree"}, "in_rev-vdW-DF2": {"move_off_the_site_Å": 0.12, "height_over_the_clean_face's_outermost_atoms_Å": -2.73, "nearest_neighbours_Å": {"Si": [2.72, 2.75, 2.75, 2.8, 2.89, 2.9, 2.99, 3.08, 3.15, 3.31], "Ti": [3.0, 3.05, 3.21]}, "bader_charge_e": 0.15, "largest_move_of_a_film_atom_Å": 0.76, "it_and_its_neighbours_Å": "Sn 0.00 0.00 -2.73; Si -0.64 -2.51 -1.90; Si 0.66 -1.72 -4.78; Si -1.51 2.27 -2.34; Si 1.55 2.23 -2.06; Si -2.89 0.06 -2.83; Si 2.89 0.06 -2.84; Si 1.44 0.80 -5.23; Ti 0.00 1.46 -0.11; Ti 2.01 -2.25 -2.24; Si -1.48 0.77 -5.32; Si 1.60 -0.68 -0.10; Ti -2.06 -1.64 -4.56; Si -1.52 -0.55 0.16"}}, {"site_under_the_outermost_atoms_Å": 4.6, "the_guest_lies": "in the site", "formation_energy_eV": {"rev-vdW-DF2": 4.09, "RPBE": 4.07, "BEEF-vdW": 4.26, "r²SCAN+rVV10": 4.39, "range": "0.32 eV, 8% of their mean size", "signs": "agree"}, "in_rev-vdW-DF2": {"move_off_the_site_Å": 0.13, "height_over_the_clean_face's_outermost_atoms_Å": -4.48, "nearest_neighbours_Å": {"Si": [2.73, 2.73, 2.75, 2.75, 2.89, 2.9, 2.97, 3.03, 3.09, 3.1], "Ti": [3.17, 3.18, 3.21, 3.31]}, "bader_charge_e": 0.17, "largest_move_of_a_film_atom_Å": 0.38, "it_and_its_neighbours_Å": "Sn 0.00 0.00 -4.48; Si -0.68 1.84 -2.59; Si 0.66 2.52 -5.30; Si 1.49 -2.23 -5.08; Si -1.49 -2.17 -5.28; Si 2.89 0.03 -4.51; Si -2.90 0.03 -4.52; Si -1.50 -0.77 -2.03; Si 1.46 0.58 -7.07; Si -1.51 0.64 -7.10; Si 1.54 -0.70 -1.88; Ti 0.03 -2.68 -2.80; Ti -2.04 2.34 -5.16; Ti 2.06 1.74 -2.74; Ti -0.01 -1.46 -7.45"}}], "run_times": ["rev-vdW-DF2 single points on a crystal at several volumes in VASP, 3 runs (2 to 6 atoms): 444 to 784 s each on 16 vCPUs (AMD EPYC).", "RPBE single points on a crystal at several volumes in VASP, 3 runs (2 to 6 atoms): 39 to 281 s each on 16 vCPUs (AMD EPYC, Intel Xeon).", "BEEF-vdW single points on a crystal at several volumes in VASP, 3 runs (2 to 6 atoms): 406 to 917 s each on 16 vCPUs (AMD EPYC, Intel Xeon).", "r²SCAN+rVV10 single points on a crystal at several volumes in VASP, 3 runs (2 to 6 atoms): 160 to 1,004 s each on 16 vCPUs (AMD EPYC).", "a search with the learned potential PET-MAD, 5 runs (60 atoms): 58 to 77 s each on 16 vCPUs (AMD EPYC, Intel Xeon).", "rev-vdW-DF2 relaxation of a slab in VASP, with the learned potential PET-MAD choosing the steps, 8 runs (60 atoms): 890 to 2,515 s each on 16 vCPUs (AMD EPYC, Intel Xeon).", "rev-vdW-DF2 single point on a slab in VASP, with Bader's charges by critic2, 5 runs (60 atoms): 597 to 3,592 s each on 16 vCPUs (AMD EPYC, Intel Xeon).", "RPBE, BEEF-vdW and r²SCAN+rVV10 single points on a slab in VASP, 5 runs (60 atoms): 2,307 to 4,776 s each on 16 vCPUs (AMD EPYC, Intel Xeon).", "rev-vdW-DF2 test for spin in VASP, 5 runs (60 atoms): 1,596 to 4,609 s each on 16 vCPUs (AMD EPYC, Intel Xeon)."]}